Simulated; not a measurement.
{"formula": "GdAl3(BO3)4", "space_group": "C2", "property": "orbital make-up of the electronic states", "method": {"name": "r²SCAN, with Löwdin's projections of the states", "program": "our DFT code", "known_error": "In our tests on 61 crystals, our DFT code and VASP agreed within 0.05 eV on a centre and 1 point on a share nine times in ten, but another choice of orbitals often changes a share by 10 to 60% of itself, and typically moves a centre by 0.1 eV, or by 0.3 for an early metal's d and 0.7 for a metal's p."}, "notes": ["Our DFT code projects the states on free atoms' orbitals, made orthogonal by Löwdin's method, and our own script averages over energy, so counts and shares are approximate.", "A shell's centre is the mean energy of the middle 80% of its filled states, over all its element's atoms, and its marks are the means around their 10% and 90% points. Its count includes its share of the bonds, so a formally empty shell has one too.", "What a shell has below the lowest energy that is counted, as in the 2s bands of N, O and F, is left out, so its count can be short.", "r²SCAN puts Gd's filled 4f states about 3 eV too high, and its empty ones too low.", "Energies are from the valence-band top, and states are counted down to −12 eV. A shell may have gaps between its marks, so its centre is a mean and needn't be a level. Weight in a distant band can pull a mark far out, and the centre too.", "The shares of the highest filled and the lowest empty state are means over any states that are degenerate with them. Those within 0.3 eV can differ, since a flatter band nearby can outweigh that state.", "The rest of the states lies in shells that aren't named, such as most elements' outer s, or in no orbital, as between the atoms. Most metals' empty p shells aren't projected on, so their neighbours' counts and shares take in part of that weight.", "The d shell of Gd is wide enough to take in part of the neighbours' states, so its weight in the filled states can be too high.", "These states are calculated without spin–orbit coupling, which would split Gd 4f.", "The remaining notes are on the crystal's structure and ground state.", "The gap in r²SCAN is typically 20 to 30% too narrow, by our tests.", "r²SCAN can choose the wrong magnetic order, or give one to a crystal that really has none."], "caution": "The crystal's structure or ground state is in some doubt; see the notes after the results.", "structure": {"cell": {"a": 7.22, "b": 9.321, "c": 16.18, "beta": 90.5}, "sites": [["Gd", "2a", 0, -0.0028, 0], ["Gd", "4c", 0.1702, 0.9265, 0.668], ["Al", "2a", 0, 0.5504, 0], ["Al", "4c", 0.0376, 0.2111, 0.8143], ["Al", "4c", 0.1299, 0.7127, 0.8523], ["Al", "4c", 0.1673, 0.3723, 0.6656], ["Al", "4c", 0.2034, 0.705, 0.4813], ["B", "2b", 0, 0.4279, 0.5], ["B", "2b", 0, 0.9845, 0.5], ["B", "4c", 0.035, 0.6488, 0.3145], ["B", "4c", 0.1301, 0.1486, 0.3524], ["B", "4c", 0.1666, 0.4904, 0.1634], ["B", "4c", 0.1658, 0.9331, 0.1699], ["B", "4c", 0.2026, 0.2746, 0.9814], ["O", "2b", 0, 0.5762, 0.5], ["O", "2b", 0, 0.8363, 0.5], ["O", "4c", 0.008, 0.2252, 0.3031], ["O", "4c", 0.0231, 0.5041, 0.3255], ["O", "4c", 0.0316, 0.8654, 0.1234], ["O", "4c", 0.0379, 0.5654, 0.1177], ["O", "4c", 0.0686, 0.7246, 0.7411], ["O", "4c", 0.0983, 0.2002, 0.9255], ["O", "4c", 0.1248, 0.3535, 0.5492], ["O", "4c", 0.1396, 0.0035, 0.3414], ["O", "4c", 0.1387, 0.053, 0.5423], ["O", "4c", 0.1592, 0.7236, 0.3635], ["O", "4c", 0.1645, 0.3422, 0.1678], ["O", "4c", 0.1683, 0.0815, 0.1659], ["O", "4c", 0.1748, 0.6976, 0.9699], ["O", "4c", 0.192, 0.4192, 0.9936], ["O", "4c", 0.1989, 0.0586, 0.7906], ["O", "4c", 0.2064, 0.3577, 0.784], ["O", "4c", 0.2342, 0.2243, 0.4079]], "relaxed_in": "r²SCAN", "starting_structure": "a measured one from the Crystallography Open Database"}, "values": {"filled_shells": {"Gd 5d": {"electrons_per_atom": 1.1, "centre_eV": -3.06, "lower_mark_eV": -6.1, "upper_mark_eV": -1.1}, "Gd 4f": {"electrons_per_atom": 7.1, "centre_eV": -2.58, "lower_mark_eV": -2.9, "upper_mark_eV": -2.0}, "Al 3p": {"electrons_per_atom": 0.7, "centre_eV": -4.53, "lower_mark_eV": -7.1, "upper_mark_eV": -1.9}, "B 2p": {"electrons_per_atom": 1.0, "centre_eV": -4.73, "lower_mark_eV": -6.5, "upper_mark_eV": -2.4}, "O 2p": {"electrons_per_atom": 5.0, "centre_eV": -2.99, "lower_mark_eV": -6.5, "upper_mark_eV": -0.6}}, "shares_within_0.3_eV_of_the_valence_band_top_percent": {"O 2p": 96, "B 2p": 1, "Gd 5d": 1, "the rest": 1}, "shares_within_0.3_eV_of_the_conduction_band_bottom_percent": {"Gd 4f": 98, "O 2p": 1, "the rest": 1}, "shares_of_the_highest_filled_state_percent": {"O 2p": 96, "B 2p": 1, "Gd 4f": 1, "Gd 5d": 1, "the rest": 1}, "shares_of_the_lowest_empty_state_percent": {"Gd 4f": 98, "B 2p": 1, "the rest": 1}, "other_spins_edge_below_the_valence_band_top_eV": 0.02, "other_spins_edge_above_the_conduction_band_bottom_eV": 1.29, "top_and_bottom_have_opposite_spins": true}, "ground_state": {"method": "r²SCAN", "program": "our DFT code", "energy_above_hull_meV_per_atom": 0, "magnetic_order": "ferromagnetic", "kind_of_order_is_decided_in_this_method": false}, "notes_on_the_results": {"notes": ["The remaining notes are on the crystal's structure and ground state.", "The magnetic order is undecided, since the lowest states are too close to rank with confidence."]}, "run_times": {"this_property": ["Our DFT code, r²SCAN single point with density of states (60 atoms, 75 k-points, 400-point k-mesh for the density of states, spin-polarised): 16 min on 16 vCPUs (AMD EPYC)."]}}